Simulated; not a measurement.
{"formula": "Ca2Cu4Sn3Ge", "space_group": "P-4m2", "property": "relaxed structure and formation energy", "method": {"name": "r²SCAN", "program": "dft", "known_error": "On alloys and other crystals with few anions or none in our tests, it missed measured formation enthalpies by 0.05 eV per atom and volumes by 1.5% on average. Its competing phases and elements may have used any of our builds. Put on one zero, their energies agreed within 0.13 meV per atom in nine of ten, but about one magnetic run in fifty ended in another state."}, "notes": ["A learned potential took the relaxation's first steps, and DFT finished it. No distortion of lower symmetry was looked for, except any that an order of spins or orbitals brings, so the crystal may be unstable against one.", "The values with spin–orbit coupling rest on a further run, with no atom moved. All the others leave it out.", "The hull is built from a list of measured and predicted phases of these elements, in the same method. Most of those were relaxed by a learned potential and then loosely by DFT, which in a few left the potential's cell as it was.", "In our tests the cohesive energies of 22 transition metals missed by 0.4 eV per atom on average, and a compound carries its elements' errors in proportion.", "The states at the Fermi level are averaged over about 0.1 eV.", "A label such as Cu1 counts that element's sites, in the structure's order.", "The formation energy is relative to fcc Ca, fcc Cu, grey Sn and diamond Ge.", "Our list of phases has no other structure of this formula, so none was compared.", "r²SCAN puts grey tin, the reference for Sn, about 0.1 eV per atom too far below white tin, the metal (against the real difference in Mehl et al., arXiv:2010.07168). So a metal's formation energy can be about 0.1 eV too high for each Sn atom, as our fit to measured intermetallics also finds, with a wide scatter. That changes its energy above the hull only where elemental Sn is a competing phase."], "values": {"formation_energy_eV_per_atom": -0.299, "energy_above_hull_meV_per_atom": 58, "cohesive_energy_eV_per_atom": 3.64, "band_gap_eV": 0.0, "states_at_fermi_level_per_eV_per_atom": 0.36, "unenhanced_sommerfeld_coefficient_mJ_per_K2_per_mol_of_atoms": 0.85, "density_g_per_cm3": 6.3, "volume_Å3_per_atom": 20.12, "magnetic_order": "none", "formation_energy_with_spin_orbit_eV_per_atom": -0.299, "band_gap_with_spin_orbit_eV": 0.0, "states_at_fermi_level_with_spin_orbit_per_eV_per_atom": 0.36, "dimensions_of_bonding": 3, "is_polar": false, "nearest_neighbours_Å": {"Cu–Sn": 2.54, "Cu–Ge": 2.58, "Ca–Sn": 3.31}, "neighbours": {"Ca": "6 Sn (4 at 3.31 and 2 at 3.46 Å), 8 Cu (4 at 3.33 and 4 at 3.43 Å) and 2 Ge at 3.46 Å [1 more Sn at 4.07 Å]", "Cu1 and Cu2": "4 Sn at 2.59 Å, 4 Cu at 3.07 Å and 4 Ca at 3.43 Å", "Cu3": "3 Sn (1 at 2.54 and 2 at 2.58 Å), 2 Ge at 2.58 Å and 4 Ca at 3.33 Å", "Sn1": "4 Cu at 2.58 Å, 4 Ge at 3.07 Å and 4 Ca at 3.46 Å [distorted cuboctahedron]", "Sn2": "5 Cu (1 at 2.54 and 4 at 2.59 Å) and 4 Ca at 3.31 Å", "Ge": "4 Cu at 2.58 Å, 4 Sn at 3.07 Å and 4 Ca at 3.46 Å [distorted cuboctahedron]"}, "lowest_mixture_of_other_formulas": [{"formula": "CaCu2Sn2", "space_group": "C2/m", "share_of_atoms": 0.75, "formation_energy_eV_per_atom": -0.338, "structure_is_from": "the Materials Project"}, {"formula": "CaCu2Ge2", "space_group": "I4/mmm", "share_of_atoms": 0.25, "formation_energy_eV_per_atom": -0.414, "structure_is_from": "the Materials Project"}], "energy_above_that_mixture_meV_per_atom": 58}, "structure": {"cell": {"a": 4.337, "c": 10.7}, "sites": [["Ca", "2g", 0, 0.5, 0.248], ["Cu", "1a", 0, 0, 0], ["Cu", "1b", 0.5, 0.5, 0], ["Cu", "2g", 0, 0.5, 0.63], ["Sn", "1c", 0.5, 0.5, 0.5], ["Sn", "2g", 0, 0.5, 0.8676], ["Ge", "1d", 0, 0, 0.5]], "relaxed_in": "r²SCAN", "before_relaxation": {"source": "a calculated one from the Alexandria database", "space_group": "P-4m2", "cell": {"a": 4.439, "c": 10.563}, "sites": [["Ca", "2g", 0, 0.5, 0.2456], ["Cu", "1a", 0, 0, 0], ["Cu", "1b", 0.5, 0.5, 0], ["Cu", "2g", 0, 0.5, 0.6275], ["Sn", "1c", 0.5, 0.5, 0.5], ["Sn", "2g", 0, 0.5, 0.8698], ["Ge", "1d", 0, 0, 0.5]]}}, "notes_on_the_results": {"notes": ["No lower state came from starting with parallel spins."]}, "run_times": {"relaxation_and_ground_state": ["The learned potential PET-MAD, first guess at the structure, which DFT may not use (10 atoms): 16 s on 4 vCPUs (AMD EPYC).", "r²SCAN single point, 5 runs (10 atoms): from 13 s (192 k-points, light settings) to 28 s (432 k-points) on 4 vCPUs (AMD EPYC), summing to 1.8 min.", "r²SCAN relaxation, 2 runs (10 atoms): 11 s (196 k-points, 5 steps) and 16 s (432 k-points, 4 steps) on 16 vCPUs (AMD EPYC).", "r²SCAN single point with band energies (10 atoms, 256 k-points, bands at 121 k-points): 17 s on 16 vCPUs (AMD EPYC).", "r²SCAN single point with density of states (10 atoms, 147 k-points, 1,176-point k-mesh for the density of states): 13 s on 16 vCPUs (AMD EPYC).", "r²SCAN+SOC single point with density of states (10 atoms, 147 k-points, 1,176-point k-mesh for the density of states): 48 s on 16 vCPUs (AMD EPYC).", "Together these used 36 vCPU-minutes."]}}